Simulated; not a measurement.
{"formula": "Bi8Te3", "space_group": "R-3m", "property": "surface energy and work function", "of": {"face": "(1 0 -1 1)", "termination": "half a plane of Te, with Bi at 0.36 Å, Bi at 0.69 Å, Te at 1.08 Å, Bi at 1.40 Å, Bi at 1.74 Å and Bi at 2.12 Å beneath it as cut"}, "method": {"name": "r²SCAN+rVV10 on a slab", "program": "dft", "known_error": "In our r²SCAN tests, work functions were 0.2 eV too low on average and up to 0.7 (37 faces of 16 crystals), and five elements' mean surface energies within 21% of measurement; compounds' are untested."}, "notes": ["The surface stress is rough: in our test on one face of a metal, it went from 0.8 to 1.9 N/m with the mesh and the thickness.", "Layers, chains or molecules can stay where the learned potential left them, with forces under the limit, so the outer atoms' moves are unsure.", "The cut leaves half of one plane on each side, and a face that ends in a whole plane can have very different values.", "The cut breaks 5.0 Bi–Te (3.08 to 3.26 Å) and 4.0 Bi–Bi (3.06 Å) bonds per nm², besides 4.0 Bi–Te (3.61 Å) and 2.0 Bi–Bi (3.58 Å) contacts, for the two new faces together.", "The slab is bare and stoichiometric. A learned potential (PET-OMat) chose its cut and starting positions, from which r²SCAN+rVV10 relaxed it, with its middle held. A reconstruction may have been missed, and no other thickness was tried.", "The values leave out spin–orbit coupling."], "caution": "The crystal's structure or ground state is in some doubt; see the notes after the results.", "values": {"surface_energy_J_per_m2": 0.62, "work_function_eV": 4.29, "tensile_surface_stress_averaged_over_directions_N_per_m": 0.7, "outer_atoms_move_out_from_slab_middle_A": {"Te": -0.09}}, "structure": {"cell": {"a": 4.474, "c": 66.72}, "sites": [["Bi", "6c", 0, 0, 0.0928], ["Bi", "6c", 0, 0, 0.1789], ["Bi", "6c", 0, 0, 0.363], ["Bi", "6c", 0, 0, 0.4506], ["Te", "3a", 0, 0, 0], ["Te", "6c", 0, 0, 0.2784]], "relaxed_in": "r²SCAN+rVV10", "starting_structure": "a calculated one, made by putting other elements into a structure from the Materials Project or the Crystallography Open Database and relaxing it with the learned potential PET-OMat", "slab": {"atoms": 66, "thickness_A": 11.6, "surface_cell": {"a": 8.95, "b": 22.39, "gamma": 95.7}}}, "ground_state": {"method": "r²SCAN+rVV10", "program": "dft", "energy_above_hull_meV_per_atom": 6, "magnetic_order": "none"}, "notes_on_the_results": {"notes": ["Relaxing forms new Bi–Bi bonds of 3.06 Å in place of severed ones.", "Another cut of this face gives 0.56 J/m².", "The remaining notes are on the crystal's structure and ground state.", "The ground state's bands, in r²SCAN+rVV10, touch or overlap only slightly, and that functional can close a real gap."]}, "run_times": {"this_property": ["The learned potential PET-OMat, first guess at the structure, which DFT may not use (11 atoms): 15 s on 4 vCPUs (AMD EPYC).", "The learned potential PET-OMat, screening and relaxations of candidate slabs, 3 runs (at most 128 atoms): from 93 s (1 face) to 4.5 min (15 faces) on 16 vCPUs (AMD EPYC), summing to 8.8 min.", "r²SCAN+rVV10 relaxation in a fixed cell, 5 runs (cell with vacuum): from 17 s (11 atoms, 81 k-points, 5 steps) to 3.3 min (66 atoms, 10 k-points, 7 steps) on 16 vCPUs (AMD EPYC), summing to 8.7 min.", "r²SCAN+rVV10 single point, 8 runs: from 7 s (11 atoms, 169 k-points, cell with vacuum) to 2.5 min (66 atoms, 21 k-points, cell with vacuum) on 16 vCPUs (AMD EPYC), summing to 11 min.", "r²SCAN+rVV10 single point (11 atoms, 507 k-points): 41 s on 4 vCPUs (AMD EPYC 9R45).", "Together these used 7.6 vCPU-hours.", "These runs were for 5 cuts of its faces together."]}}